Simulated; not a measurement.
{"formula": "C12H22N10O8", "space_group": "P-1", "property": "spin–orbit splittings at the band edges", "method": {"name": "r²SCAN with spin–orbit coupling", "program": "dft", "known_error": "In our tests on 11 semiconductors with no atom heavier than tellurium, r²SCAN's split-off energies were typically 5% under the measured ones (in Carrier and Wei, arXiv:cond-mat/0403409), while its gaps are usually too narrow, and its spin splittings have had only one test against measurement (Sakano et al., arXiv:1205.3005)."}, "notes": ["The bands, and so the gap, were made self-consistent with spin–orbit coupling, with no atom moved.", "The crystal has an inversion, which with time reversal keeps every level twofold, so no band's spins are split.", "Coordinates of k are in the reciprocal axes of the conventional cell.", "The remaining notes are on the crystal's structure and ground state.", "In a crystal of molecules, the gap in r²SCAN+rVV10 was typically 35 to 45% narrower than by G₀W₀ in our tests."], "structure": {"cell": {"a": 6.305, "b": 7.412, "c": 9.514, "alpha": 99.26, "beta": 92.37, "gamma": 91.96}, "sites": [["C", "2i", 0.0187, 0.2451, 0.1467], ["C", "2i", 0.1494, 0.2843, 0.2817], ["C", "2i", 0.1704, 0.8463, 0.8433], ["C", "2i", 0.2007, 0.8754, 0.6947], ["C", "2i", 0.214, 0.3548, 0.9482], ["C", "2i", 0.2618, 0.8739, 0.9833], ["H", "2i", -0.0075, 0.7362, 0.5259], ["H", "2i", 0.0974, 0.0665, 0.3907], ["H", "2i", 0.1658, 0.4286, 0.3274], ["H", "2i", 0.1534, 0.4367, 0.8714], ["H", "2i", 0.1752, 0.814, 0.2655], ["H", "2i", 0.2369, 1.016, 0.6803], ["H", "2i", 0.3063, 0.2273, 0.2759], ["H", "2i", 0.3117, 0.2489, 0.8942], ["H", "2i", 0.3094, 0.441, 0.0329], ["H", "2i", 0.3186, 0.7872, 0.642], ["H", "2i", 0.3389, 0.824, 0.3933], ["O", "2i", 0.1833, 0.4564, 0.6061], ["O", "2i", 0.1914, 0.8509, 0.3692], ["O", "2i", 0.4034, 0.2382, 0.5578], ["O", "2i", 0.4842, 0.4678, 0.7272], ["N", "2i", 0.0172, 0.1839, 0.3757], ["N", "2i", 0.0369, 0.2724, 0.0109], ["N", "2i", 0.1328, 0.7997, 0.0707], ["N", "2i", 0.3582, 0.3893, 0.6312], ["N", "2i", 0.4451, 0.9655, 0.0444]], "relaxed_in": "r²SCAN+rVV10", "starting_structure": "a measured one from the Crystallography Open Database"}, "values": {"r²SCAN_gap_without_the_coupling_eV": 2.12, "r²SCAN_gap_with_the_coupling_eV": 2.12, "valence_top_at": "zone-boundary point k = (0.5, 0, 0)", "conduction_bottom_at": "near k = (0, 0.46, −0.12)", "valence_spin_splitting_meV": 0, "valence_spin_splitting_coefficient_α_eV_Å": 0, "conduction_spin_splitting_meV": 0, "conduction_spin_splitting_coefficient_α_eV_Å": 0}, "ground_state": {"method": "r²SCAN+rVV10", "program": "dft", "energy_above_hull_meV_per_atom": 373, "magnetic_order": "none"}, "notes_on_the_results": {"notes": ["Without the coupling, neither edge is a threefold level that lies clear of the other bands, so no split-off energy is given.", "The remaining notes are on the crystal's structure and ground state.", "Its volume ends 5% smaller than in the measured structure from which it began. The calculation leaves out thermal and zero-point expansion."]}, "run_times": {"this_property": ["r²SCAN single point, 2 runs (52 atoms): 9 s (24 k-points) and 16 s (90 k-points) on 16 vCPUs (Intel Xeon).", "r²SCAN single point with band energies, 2 runs (52 atoms, 24 k-points): 10 s (bands at 52 k-points) and 35 s (bands at 115 k-points) on 16 vCPUs.", "r²SCAN+SOC single point with band energies (52 atoms, 24 k-points, with a search for the band edges over many further k-points): 16 s on 16 vCPUs (AMD EPYC).", "Together these used 23 vCPU-minutes."]}}